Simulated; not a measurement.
{"formula": "LaScNi2As2", "space_group": "P-3m1", "property": "electric field gradients and quadrupole couplings", "method": {"name": "r²SCAN", "program": "our DFT code", "known_error": "In our tests on 74 crystals, 83 quadrupole couplings of various elements lay typically 10% from the measured ones, and within 25% four times in five, though small ones can be far off."}, "notes": ["The gradients are for atoms at rest. Vzz is the tensor's principal value of largest size. A coupling is the size of eQVzz/h, for the isotope's tabulated quadrupole moment Q (Stone, IAEA, INDC(NDS)-0833, 2021).", "The gradient at Ni is less sure than the known error says. In our repeats of gradients over 0.3 × 10²¹ V/m² that passed our other checks, our DFT code's and VASP's sizes differed by over a quarter at 17 of 48 sites of Ni and 12 of 44 of Ir, against 4% of all others."], "caution": "Some of these results are doubtful; see the notes after them.", "values": {"sites": {"La": {"Vzz_1e21_V_per_m2": -3.06, "asymmetry": 0.0, "isotope": "139La", "quadrupole_coupling_size_MHz": 15.2, "highest_NQR_line_MHz": 3.26}, "Sc": {"Vzz_1e21_V_per_m2": 0.17, "asymmetry": 0.0, "isotope": "45Sc", "quadrupole_coupling_size_MHz": 0.891, "highest_NQR_line_MHz": 0.191}, "Ni": {"Vzz_1e21_V_per_m2": 4.86, "asymmetry": 0.0, "isotope": "61Ni", "quadrupole_coupling_size_MHz": 19.0, "highest_NQR_line_MHz": 9.51}, "As": {"Vzz_1e21_V_per_m2": -1.14, "asymmetry": 0.0, "Vzz_axis": "along c", "isotope": "75As", "quadrupole_coupling_size_MHz": 8.59, "highest_NQR_line_MHz": 4.3}}}, "structure": {"cell": {"a": 4.08, "c": 7.477}, "sites": [["La", "1a", 0, 0, 0], ["Sc", "1b", 0, 0, 0.5], ["Ni", "2d", "1/3", "2/3", 0.2965], ["As", "2d", "1/3", "2/3", 0.7238]], "relaxed_in": "r²SCAN", "starting_structure": "a calculated one from the Alexandria database"}, "ground_state": {"method": "r²SCAN", "program": "our DFT code", "energy_above_hull_meV_per_atom": 47, "magnetic_order": "none"}, "notes_on_the_results": {"notes": ["By Löwdin's projections, As's p orbital along the axis of Vzz holds 1.38 electrons, and the two across it 1.33 each on average. These counts move charge from anions to cations, so they compare only between sites with like neighbours, and to about 0.03 electron. In our tests an imbalance of under 0.2 electron followed the gradient poorly.", "At La, Sc and Ni, a coarser mesh of k-points may change the gradient by up to a quarter, or by 0.04 × 10²¹ V/m² where it is small."]}, "run_times": {"this_property": ["Our DFT code, r²SCAN single point with electric field gradients (6 atoms, 4,400 k-points): 18 s on 16 vCPUs (AMD EPYC).", "Our DFT code, r²SCAN single point with electric field gradients (6 atoms, 2,187 k-points): 42 s on 4 vCPUs (AMD EPYC).", "Our DFT code, r²SCAN single point (6 atoms, 1,029 k-points): 29 s on 4 vCPUs (AMD EPYC).", "Together these used 9.5 vCPU-minutes."]}}